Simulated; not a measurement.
{"series": "A molecule parts over two of the surface's atoms (the etchant: HF; the surface: AlN(10-10), with one OH on each top Al and one H on each top N; the atoms to which its halves are drawn: Al and OH)", "what_changes": "the proton's relay", "about": "These values are gathered from the members' own records, and the series may have further members that aren't given here. A pair of members is compared in the methods that have both. The methods disagree on it if two put it in opposite orders, each by more than any stated margin, and it's otherwise too close to tell if one is within that margin. Signs are counted likewise. A percentage is null where the mean size is within the margin. Agreement between methods doesn't show that they're right.", "quantities": [{"quantity": "the barrier from the lowest earlier minimum on the surface to the saddle, in eV", "methods_and_checks": ["Plane-wave PAW DFT on slabs in VASP 6.6.1, with no zero-point terms. A learned potential proposed the structures, r²SCAN+rVV10 converged them, and any other method is a single point on those. This sort of step hasn't been checked against measurements. Where 17 saddles from the same search were set against experiments, mostly for small molecules on silicon and metals, r²SCAN+rVV10's energy from the gas was off by 0.38 eV on average (70% of their mean size), and too low in 16. These checks, and any counts of repeated searches, are from calculations in our DFT code, another code. The quickest 26 of 28 steps that were searched afresh in both codes had the same sort of outcome, though in one a search found only a part of the path. Their r²SCAN+rVV10 barriers and other energies differed by a mean 0.018 eV (under 2%), and by at most 0.05 eV but for two reaction energies (0.13 and 0.28 eV), whose searches probably found different products. The other 2 weren't compared. RPBE has no dispersion term, so can put a state that dispersion binds, as it does a large adsorbed molecule, far too high. The methods' agreement is therefore also counted without it."], "members": [{"member": "HF", "r²SCAN+rVV10": 0.4, "HSE06-D3(BJ)": 0.46, "rev-vdW-DF2": 0.39, "RPBE": 0.5}, {"member": "H₂O", "note": "It counts from an adsorbed form off the path, and 0.27 eV of it in r²SCAN+rVV10 is only the rise from there to the path's start.", "r²SCAN+rVV10": 0.66, "HSE06-D3(BJ)": 0.75, "rev-vdW-DF2": 0.65, "RPBE": 0.74}, {"member": "NH₃", "note": "Only a later part of the step has a saddle."}, {"member": "none", "r²SCAN+rVV10": 0.3, "HSE06-D3(BJ)": 0.37, "rev-vdW-DF2": 0.3, "RPBE": 0.51}], "agreement": {"margin": 0.03, "all methods but RPBE": {"on_each_member's_sign": {"agree": 3, "disagree": 0}, "on_each_pair's_order": {"agree": 3, "disagree": 0}}, "all methods": {"on_each_member's_sign": {"agree": 3, "disagree": 0}, "on_each_pair's_order": {"agree": 2, "disagree": 0, "too_close_to_tell": 1}}, "HSE06-D3(BJ) against r²SCAN+rVV10": {"on_each_member's_sign": {"agree": 3, "disagree": 0}, "on_each_pair's_order": {"agree": 3, "disagree": 0}, "mean_difference": 0.0733, "mean_absolute_difference_as_percent_of_the_mean_size": 16.2, "mean_absolute_difference_in_changes_between_members_as_percent_of_their_mean_size": 8.3}, "rev-vdW-DF2 against r²SCAN+rVV10": {"on_each_member's_sign": {"agree": 3, "disagree": 0}, "on_each_pair's_order": {"agree": 3, "disagree": 0}, "mean_difference": -0.00667, "mean_absolute_difference_as_percent_of_the_mean_size": 1.5, "mean_absolute_difference_in_changes_between_members_as_percent_of_their_mean_size": 2.8}, "RPBE against r²SCAN+rVV10": {"on_each_member's_sign": {"agree": 3, "disagree": 0}, "on_each_pair's_order": {"agree": 2, "disagree": 0, "too_close_to_tell": 1}, "mean_difference": 0.13, "mean_absolute_difference_as_percent_of_the_mean_size": 28.7, "mean_absolute_difference_in_changes_between_members_as_percent_of_their_mean_size": 36.1}}}, {"quantity": "the largest rise on the whole way from the reactants to the products, any desorption included, in eV", "methods_and_checks": ["Plane-wave PAW DFT on slabs in VASP 6.6.1, with no zero-point terms. A learned potential proposed the structures, r²SCAN+rVV10 converged them, and any other method is a single point on those. This sort of step hasn't been checked against measurements. Where 17 saddles from the same search were set against experiments, mostly for small molecules on silicon and metals, r²SCAN+rVV10's energy from the gas was off by 0.38 eV on average (70% of their mean size), and too low in 16. These checks, and any counts of repeated searches, are from calculations in our DFT code, another code. The quickest 26 of 28 steps that were searched afresh in both codes had the same sort of outcome, though in one a search found only a part of the path. Their r²SCAN+rVV10 barriers and other energies differed by a mean 0.018 eV (under 2%), and by at most 0.05 eV but for two reaction energies (0.13 and 0.28 eV), whose searches probably found different products. The other 2 weren't compared. RPBE has no dispersion term, so can put a state that dispersion binds, as it does a large adsorbed molecule, far too high. The methods' agreement is therefore also counted without it."], "members": [{"member": "HF", "note": "It includes the relay's own desorption.", "r²SCAN+rVV10": 1.19, "HSE06-D3(BJ)": 1.08, "rev-vdW-DF2": 1.07, "RPBE": 0.5}, {"member": "H₂O", "note": "It includes the relay's own desorption.", "r²SCAN+rVV10": 1.14, "HSE06-D3(BJ)": 1.07, "rev-vdW-DF2": 1.04, "RPBE": 0.74}, {"member": "NH₃", "note": "Only a later part of the step has a saddle."}, {"member": "none", "r²SCAN+rVV10": 0.49, "HSE06-D3(BJ)": 0.37, "rev-vdW-DF2": 0.39, "RPBE": 0.51}], "agreement": {"margin": 0.03, "all methods but RPBE": {"on_each_member's_sign": {"agree": 3, "disagree": 0}, "on_each_pair's_order": {"agree": 2, "disagree": 0, "too_close_to_tell": 1}}, "all methods": {"on_each_member's_sign": {"agree": 3, "disagree": 0}, "on_each_pair's_order": {"agree": 1, "disagree": 1, "too_close_to_tell": 1}}, "HSE06-D3(BJ) against r²SCAN+rVV10": {"on_each_member's_sign": {"agree": 3, "disagree": 0}, "on_each_pair's_order": {"agree": 2, "disagree": 0, "too_close_to_tell": 1}, "mean_difference": -0.1, "mean_absolute_difference_as_percent_of_the_mean_size": 10.6, "mean_absolute_difference_in_changes_between_members_as_percent_of_their_mean_size": 7.1}, "rev-vdW-DF2 against r²SCAN+rVV10": {"on_each_member's_sign": {"agree": 3, "disagree": 0}, "on_each_pair's_order": {"agree": 2, "disagree": 0, "too_close_to_tell": 1}, "mean_difference": -0.107, "mean_absolute_difference_as_percent_of_the_mean_size": 11.3, "mean_absolute_difference_in_changes_between_members_as_percent_of_their_mean_size": 2.9}, "RPBE against r²SCAN+rVV10": {"on_each_member's_sign": {"agree": 3, "disagree": 0}, "on_each_pair's_order": {"agree": 1, "disagree": 1, "too_close_to_tell": 1}, "mean_difference": -0.357, "mean_absolute_difference_as_percent_of_the_mean_size": 39.4, "mean_absolute_difference_in_changes_between_members_as_percent_of_their_mean_size": 101.4}}}, {"quantity": "the saddle's energy from the gas, in eV", "methods_and_checks": ["Plane-wave PAW DFT on slabs in VASP 6.6.1, with no zero-point terms. A learned potential proposed the structures, r²SCAN+rVV10 converged them, and any other method is a single point on those. This sort of step hasn't been checked against measurements. Where 17 saddles from the same search were set against experiments, mostly for small molecules on silicon and metals, r²SCAN+rVV10's energy from the gas was off by 0.38 eV on average (70% of their mean size), and too low in 16. These checks, and any counts of repeated searches, are from calculations in our DFT code, another code. The quickest 26 of 28 steps that were searched afresh in both codes had the same sort of outcome, though in one a search found only a part of the path. Their r²SCAN+rVV10 barriers and other energies differed by a mean 0.018 eV (under 2%), and by at most 0.05 eV but for two reaction energies (0.13 and 0.28 eV), whose searches probably found different products. The other 2 weren't compared. RPBE has no dispersion term, so can put a state that dispersion binds, as it does a large adsorbed molecule, far too high. The methods' agreement is therefore also counted without it."], "members": [{"member": "HF", "r²SCAN+rVV10": -1.22, "HSE06-D3(BJ)": -1.0, "rev-vdW-DF2": -1.08, "RPBE": -0.24}, {"member": "H₂O", "r²SCAN+rVV10": -0.91, "HSE06-D3(BJ)": -0.69, "rev-vdW-DF2": -0.78, "RPBE": 0.07}, {"member": "NH₃", "note": "Only a later part of the step has a saddle."}, {"member": "none", "r²SCAN+rVV10": -0.5, "HSE06-D3(BJ)": -0.36, "rev-vdW-DF2": -0.44, "RPBE": 0.09}], "agreement": {"margin": 0.03, "all methods but RPBE": {"on_each_member's_sign": {"agree": 3, "disagree": 0}, "on_each_pair's_order": {"agree": 3, "disagree": 0}}, "all methods": {"on_each_member's_sign": {"agree": 1, "disagree": 2}, "on_each_pair's_order": {"agree": 2, "disagree": 0, "too_close_to_tell": 1}}, "HSE06-D3(BJ) against r²SCAN+rVV10": {"on_each_member's_sign": {"agree": 3, "disagree": 0}, "on_each_pair's_order": {"agree": 3, "disagree": 0}, "mean_difference": 0.193, "mean_absolute_difference_as_percent_of_the_mean_size": 22.1, "mean_absolute_difference_in_changes_between_members_as_percent_of_their_mean_size": 11.1}, "rev-vdW-DF2 against r²SCAN+rVV10": {"on_each_member's_sign": {"agree": 3, "disagree": 0}, "on_each_pair's_order": {"agree": 3, "disagree": 0}, "mean_difference": 0.11, "mean_absolute_difference_as_percent_of_the_mean_size": 12.5, "mean_absolute_difference_in_changes_between_members_as_percent_of_their_mean_size": 11.1}, "RPBE against r²SCAN+rVV10": {"on_each_member's_sign": {"agree": 1, "disagree": 2}, "on_each_pair's_order": {"agree": 2, "disagree": 0, "too_close_to_tell": 1}, "mean_difference": 0.85, "mean_absolute_difference_as_percent_of_the_mean_size": 97.0, "mean_absolute_difference_in_changes_between_members_as_percent_of_their_mean_size": 54.2}}}, {"quantity": "the adsorption energy, in eV", "methods_and_checks": ["Plane-wave PAW DFT on slabs in VASP 6.6.1, with no zero-point terms. A learned potential proposed the structures, r²SCAN+rVV10 converged them, and any other method is a single point on those. This sort of step hasn't been checked against measurements. Where 17 saddles from the same search were set against experiments, mostly for small molecules on silicon and metals, r²SCAN+rVV10's energy from the gas was off by 0.38 eV on average (70% of their mean size), and too low in 16. These checks, and any counts of repeated searches, are from calculations in our DFT code, another code. The quickest 26 of 28 steps that were searched afresh in both codes had the same sort of outcome, though in one a search found only a part of the path. Their r²SCAN+rVV10 barriers and other energies differed by a mean 0.018 eV (under 2%), and by at most 0.05 eV but for two reaction energies (0.13 and 0.28 eV), whose searches probably found different products. The other 2 weren't compared. RPBE has no dispersion term, so can put a state that dispersion binds, as it does a large adsorbed molecule, far too high. The methods' agreement is therefore also counted without it."], "members": [{"member": "HF", "r²SCAN+rVV10": -1.62, "HSE06-D3(BJ)": -1.46, "rev-vdW-DF2": -1.47, "RPBE": -0.74}, {"member": "H₂O", "r²SCAN+rVV10": -1.57, "HSE06-D3(BJ)": -1.44, "rev-vdW-DF2": -1.44, "RPBE": -0.68}, {"member": "NH₃", "note": "Its own record lists a doubt. Its path starts with one bond already parted, for which no saddle was located.", "r²SCAN+rVV10": -1.36, "HSE06-D3(BJ)": -1.27, "rev-vdW-DF2": -1.25, "RPBE": -0.5}, {"member": "none", "r²SCAN+rVV10": -0.8, "HSE06-D3(BJ)": -0.73, "rev-vdW-DF2": -0.74, "RPBE": -0.41}], "agreement": {"margin": 0.03, "all methods but RPBE": {"on_each_member's_sign": {"agree": 4, "disagree": 0}, "on_each_pair's_order": {"agree": 5, "disagree": 0, "too_close_to_tell": 1}}, "all methods": {"on_each_member's_sign": {"agree": 4, "disagree": 0}, "on_each_pair's_order": {"agree": 5, "disagree": 0, "too_close_to_tell": 1}}, "HSE06-D3(BJ) against r²SCAN+rVV10": {"on_each_member's_sign": {"agree": 4, "disagree": 0}, "on_each_pair's_order": {"agree": 5, "disagree": 0, "too_close_to_tell": 1}, "mean_difference": 0.113, "mean_absolute_difference_as_percent_of_the_mean_size": 8.4, "mean_absolute_difference_in_changes_between_members_as_percent_of_their_mean_size": 11.6}, "rev-vdW-DF2 against r²SCAN+rVV10": {"on_each_member's_sign": {"agree": 4, "disagree": 0}, "on_each_pair's_order": {"agree": 5, "disagree": 0, "too_close_to_tell": 1}, "mean_difference": 0.113, "mean_absolute_difference_as_percent_of_the_mean_size": 8.4, "mean_absolute_difference_in_changes_between_members_as_percent_of_their_mean_size": 10.9}, "RPBE against r²SCAN+rVV10": {"on_each_member's_sign": {"agree": 4, "disagree": 0}, "on_each_pair's_order": {"agree": 6, "disagree": 0}, "mean_difference": 0.755, "mean_absolute_difference_as_percent_of_the_mean_size": 56.4, "mean_absolute_difference_in_changes_between_members_as_percent_of_their_mean_size": 56.9}}}, {"quantity": "the reaction energy, in eV", "methods_and_checks": ["Plane-wave PAW DFT on slabs in VASP 6.6.1, with no zero-point terms. A learned potential proposed the structures, r²SCAN+rVV10 converged them, and any other method is a single point on those. This sort of step hasn't been checked against measurements. Where 17 saddles from the same search were set against experiments, mostly for small molecules on silicon and metals, r²SCAN+rVV10's energy from the gas was off by 0.38 eV on average (70% of their mean size), and too low in 16. These checks, and any counts of repeated searches, are from calculations in our DFT code, another code. The quickest 26 of 28 steps that were searched afresh in both codes had the same sort of outcome, though in one a search found only a part of the path. Their r²SCAN+rVV10 barriers and other energies differed by a mean 0.018 eV (under 2%), and by at most 0.05 eV but for two reaction energies (0.13 and 0.28 eV), whose searches probably found different products. The other 2 weren't compared. RPBE has no dispersion term, so can put a state that dispersion binds, as it does a large adsorbed molecule, far too high. The methods' agreement is therefore also counted without it. A relay comes back unchanged, so it can't change this energy. Any differences here only show which forms of the surface and the product each case's search found."], "members": [{"member": "HF", "r²SCAN+rVV10": -0.43, "HSE06-D3(BJ)": -0.38, "rev-vdW-DF2": -0.4, "RPBE": -0.51}, {"member": "H₂O", "r²SCAN+rVV10": -0.43, "HSE06-D3(BJ)": -0.38, "rev-vdW-DF2": -0.4, "RPBE": -0.51}, {"member": "NH₃", "note": "Its own record lists a doubt.", "r²SCAN+rVV10": -0.43, "HSE06-D3(BJ)": -0.38, "rev-vdW-DF2": -0.4, "RPBE": -0.51}, {"member": "none", "r²SCAN+rVV10": -0.43, "HSE06-D3(BJ)": -0.38, "rev-vdW-DF2": -0.4, "RPBE": -0.51}], "agreement": {"margin": 0.03, "all methods but RPBE": {"on_each_member's_sign": {"agree": 4, "disagree": 0}, "on_each_pair's_order": {"agree": 0, "disagree": 0, "too_close_to_tell": 6}}, "all methods": {"on_each_member's_sign": {"agree": 4, "disagree": 0}, "on_each_pair's_order": {"agree": 0, "disagree": 0, "too_close_to_tell": 6}}, "HSE06-D3(BJ) against r²SCAN+rVV10": {"on_each_member's_sign": {"agree": 4, "disagree": 0}, "on_each_pair's_order": {"agree": 0, "disagree": 0, "too_close_to_tell": 6}, "mean_difference": 0.05, "mean_absolute_difference_as_percent_of_the_mean_size": 11.6, "mean_absolute_difference_in_changes_between_members_as_percent_of_their_mean_size": null}, "rev-vdW-DF2 against r²SCAN+rVV10": {"on_each_member's_sign": {"agree": 4, "disagree": 0}, "on_each_pair's_order": {"agree": 0, "disagree": 0, "too_close_to_tell": 6}, "mean_difference": 0.03, "mean_absolute_difference_as_percent_of_the_mean_size": 7.0, "mean_absolute_difference_in_changes_between_members_as_percent_of_their_mean_size": null}, "RPBE against r²SCAN+rVV10": {"on_each_member's_sign": {"agree": 4, "disagree": 0}, "on_each_pair's_order": {"agree": 0, "disagree": 0, "too_close_to_tell": 6}, "mean_difference": -0.08, "mean_absolute_difference_as_percent_of_the_mean_size": 18.6, "mean_absolute_difference_in_changes_between_members_as_percent_of_their_mean_size": null}}}]}